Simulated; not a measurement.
{"formula": "SrSnO2", "space_group": "Pmmn", "property": "orbital make-up of the electronic states", "method": {"name": "r²SCAN+rVV10, with Löwdin's projections of the states", "program": "our DFT code", "known_error": "In our tests on 61 crystals, our DFT code and VASP agreed within 0.05 eV on a centre and 1 point on a share nine times in ten, but another choice of orbitals often changes a share by 10 to 60% of itself, and typically moves a centre by 0.1 eV, or by 0.3 for an early metal's d and 0.7 for a metal's p."}, "notes": ["Our DFT code projects the states on free atoms' orbitals, made orthogonal by Löwdin's method, and our own script averages over energy, so counts and shares are approximate.", "A shell's centre is the mean energy of the middle 80% of its filled states, over all its element's atoms, and its marks are the means around their 10% and 90% points. Its count includes its share of the bonds, so a formally empty shell has one too.", "What a shell has below the lowest energy that is counted, as in the 2s bands of N, O and F, is left out, so its count can be short.", "Energies are from the valence-band top, and states are counted down to −12 eV, or −17 for Sn 5s. A shell may have gaps between its marks, so its centre is a mean and needn't be a level. Weight in a distant band can pull a mark far out, and the centre too.", "The shares of the highest filled and the lowest empty state are means over any states that are degenerate with them. Those within 0.3 eV can differ, since a flatter band nearby can outweigh that state.", "The rest of the states lies in shells that aren't named, such as most elements' outer s, or in no orbital, as between the atoms. Most metals' empty p shells aren't projected on, so their neighbours' counts and shares take in part of that weight.", "The empty d shell of Sr is projected on for the shares, and not for the counts.", "The d shell of Sr is wide enough to take in part of the neighbours' states, so its weight in the filled states can be too high.", "These states are calculated without spin–orbit coupling, which would split Sn 5p.", "The remaining notes are on the crystal's structure and ground state.", "The gap in r²SCAN+rVV10 is typically 20 to 30% too narrow, by our tests."], "values": {"filled_shells": {"Sn 5s": {"electrons_per_atom": 1.5, "centre_eV": -4.37, "lower_mark_eV": -6.2, "upper_mark_eV": -0.3}, "Sn 5p": {"electrons_per_atom": 1.4, "centre_eV": -2.09, "lower_mark_eV": -3.7, "upper_mark_eV": -0.3}, "O 2p": {"electrons_per_atom": 5.1, "centre_eV": -1.72, "lower_mark_eV": -3.7, "upper_mark_eV": -0.6}}, "shares_within_0.3_eV_of_the_valence_band_top_percent": {"O 2p": 53, "Sn 5p": 20, "Sn 5s": 19, "Sr 4d": 6, "the rest": 3}, "shares_within_0.3_eV_of_the_conduction_band_bottom_percent": {"Sn 5p": 62, "O 2p": 31, "Sr 4d": 2, "Sn 5s": 2, "the rest": 4}, "shares_of_the_highest_filled_state_percent": {"O 2p": 42, "Sn 5s": 24, "Sn 5p": 24, "Sr 4d": 8, "the rest": 2}, "shares_of_the_lowest_empty_state_percent": {"Sn 5p": 59, "O 2p": 35, "Sr 4d": 1, "the rest": 4}}, "structure": {"origin_choice": 2, "cell": {"a": 3.695, "b": 6.104, "c": 7.275}, "sites": [["Sr", "2a", 0.25, 0.25, 0.1135], ["Sn", "2a", 0.25, 0.25, 0.6348], ["O", "4e", 0.25, 0.0142, 0.8195]], "relaxed_in": "r²SCAN+rVV10", "starting_structure": "a calculated one from the Alexandria database"}, "ground_state": {"method": "r²SCAN+rVV10", "program": "our DFT code", "energy_above_hull_meV_per_atom": 187, "magnetic_order": "none"}, "run_times": {"this_property": ["Our DFT code, r²SCAN+rVV10 single point with density of states, 2 runs (8 atoms, 112 k-points, 1,080-point k-mesh for the density of states): 11 to 12 s each on 16 vCPUs (AMD EPYC).", "Of these, the runs added for the analysis of the shells (methods run: r²SCAN+rVV10) used 2.9 vCPU-minutes.", "Of these, the runs added for the analysis of the band edges (methods run: r²SCAN+rVV10) used 3.2 vCPU-minutes.", "A calculation may also rest on runs that weren't added for it."]}}